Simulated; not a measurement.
{"formula": "BaSrMgF6", "space_group": "P-31c", "property": "refractive index and optical absorption", "method": {"name": "r²SCAN by independent particles, moved to HSE06's gap, without excitons, local fields, phonons or spin–orbit coupling", "program": "dft", "known_error": "In our tests on 54 crystals with direct gaps over 1.2 eV, it missed the refractive index measured below the gap by 3% on average, while Abbe numbers were about a quarter too high, and absorption near the edge was often only half the measured."}, "notes": ["The onsets rest on HSE06's gap, which is too narrow in such halides, and leave out excitons, which lower a real edge and so take back part of that error. In our tests on five, that gap lay from 1.5 eV under the measured edge of absorption to 0.3 above it.", "The remaining notes are on the crystal's structure and ground state.", "The gap of a halide in r²SCAN is typically 25 to 35% too narrow, by our tests."], "structure": {"cell": {"a": 5.895, "c": 10.508}, "sites": [["Ba", "2b", 0, 0, 0], ["Sr", "2c", "1/3", "2/3", 0.25], ["Mg", "2d", "2/3", "1/3", 0.25], ["F", "12i", 0.0504, 0.3857, 0.6436]], "relaxed_in": "r²SCAN", "starting_structure": "a calculated one from the Alexandria database"}, "values": {"refractive_index_at_long_wavelengths": 1.42, "electronic_permittivity": 2.01, "refractive_index_at_589_nm": 1.42, "refractive_index_at_589_nm_by_polarisation": {"across c": 1.43, "along c": 1.41}, "birefringence_at_long_wavelengths": 0.014, "birefringence_at_589_nm": 0.014, "abbe_number": 98, "onset_of_direct_absorption_at_1_per_μm_eV": 8.81, "onset_above_band_gap_eV": 0.29, "onset_of_direct_absorption_at_10_per_μm_eV": 9.4, "direct_absorption_at_589_nm_per_μm": 0, "efficiency_of_an_ideal_solar_cell_0.5_μm_thick_by_direct_absorption_percent": 0.0}, "ground_state": {"method": "r²SCAN", "program": "dft", "energy_above_hull_meV_per_atom": 112, "magnetic_order": "none"}, "notes_on_the_results": {"notes": ["Every transition is moved up by 1.35 eV, which makes the least direct gap 8.52 eV, as in HSE06. That is also its band gap.", "The transition across r²SCAN's least direct gap, at Γ, is weak: its Kane energy 2|p|²/m is 0.07 eV, as a mean over polarisations (0.00 across c and 0.21 along c). The first transition at that point whose mean Kane energy is 1 eV or more lies 0.24 eV higher.", "Some polarisation reaches 1 per μm at 8.76 eV, and at 8.86 eV all of them do, a spread of 0.10 eV. By axis, it is first reached at 8.86 eV across c and 8.76 eV along c.", "Up to 16 eV, the mean ε₂, smoothed by 0.1 eV, has peaks of 1.9 at 12.7 eV, 1.9 at 13.7 eV and 1.4 at 15.2 eV."]}, "run_times": {"this_property": ["HSE06 single point with band energies (18 atoms, 32 k-points, bands at 1 k-point): 18 s on 16 vCPUs (AMD EPYC).", "r²SCAN single point with independent-particle optics (18 atoms, 75 k-points, 165 bands, k·p interpolation between the k-points): 76 s on 4 vCPUs (AMD EPYC).", "r²SCAN single point with independent-particle optics (18 atoms, 75 k-points, 1 k-point for the optics, 66 empty bands): 20 s on 4 vCPUs (AMD EPYC).", "Together these used 11 vCPU-minutes."]}}